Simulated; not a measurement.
{"series": "Li on Ti's site in different crystals", "what_changes": "the host, in order of its band gap", "about": "These values are gathered from the members' own records, and the series may have further members that aren't given here. A pair of members is compared in the methods that have both. The methods disagree on it if two put it in opposite orders, each by more than any stated margin, and it's otherwise too close to tell if one is within that margin. Signs are counted likewise. A percentage is null where the mean size is within the margin. Agreement between methods doesn't show that they're right.", "quantities": [{"quantity": "the donor level, at which it stops being positive, in eV below the conduction-band bottom", "methods_and_checks": ["Each member is one guest atom in a supercell at one k-point, corrected for the cell's size, and usually by a larger cell in r²SCAN, which in narrow gaps has four. With VASP its structures were searched for in PBEsol and relaxed in r²SCAN, with rVV10 where that is named. The hybrids HSE06 and DD-RSH-CAM, in our DFT code, start mainly from those and from each other's, and r²SCAN's levels are set against HSE06's band edges, so the three aren't independent. Spin–orbit coupling is left out. Where an element has several sites, members may be on different ones. A value that isn't settled is left out, and the members' own records have further doubts. On 104 measured levels r²SCAN was 14% of the gap off on average, which passed our mark. It missed on 3d metals on a site and in Ge. On 105 measured levels HSE06 was 13% of the gap off on average, which passed our mark. It missed on 3d metals on a site, on interstitials and in Ge. On 98 measured levels DD-RSH-CAM was 16% of the gap off on average, which passed our mark. It missed on 3d metals on a site, on interstitials, in Ge, on single acceptors, on interstitial hydrogen and on 3d metals. The tests of the method as it's run here weren't blind: the calculation, and our rules for which values count, were refined after results on those cases had been seen, though nothing was fitted to them. In earlier blind tests against measurement, all three passed our mark on hydrogen and missed it on single donors, and r²SCAN passed it on 3d metals and missed it on single acceptors. A level in the gap is never negative, so the tally of signs says nothing here."], "members": [{"member": "PbTiO3 (P4mm)", "note": "None is counted, though there may be one, in DD-RSH-CAM. It isn't settled in r²SCAN and HSE06."}, {"member": "TiO2 (P4_2/mnm)", "r²SCAN": 2.92, "HSE06": 2.72, "DD-RSH-CAM": 3.17}, {"member": "BaTiO3 (P4mm)", "note": "It is (+1/−3) in r²SCAN. The host is probably unstable at 0 K. It was also given starting structures that our other runs suggested, which other members may have lacked.", "r²SCAN": 2.63, "HSE06": 2.56, "DD-RSH-CAM": 3.09}, {"member": "SrTiO3 (Pm-3m)", "note": "The host is probably unstable at 0 K.", "r²SCAN": 2.75, "HSE06": 2.52, "DD-RSH-CAM": 2.94}, {"member": "TiO2 (I4_1/amd)", "r²SCAN": 2.48, "HSE06": 2.45, "DD-RSH-CAM": 2.75}, {"member": "BaTiO3 (R3m)", "note": "It isn't settled in r²SCAN. In HSE06 and DD-RSH-CAM a state came from a start with a further trapped hole, which r²SCAN wasn't given.", "HSE06": 3.47, "DD-RSH-CAM": 3.56}], "agreement": {"margin": 0.05, "all methods": {"on_each_member's_sign": {"agree": 5, "disagree": 0}, "on_each_pair's_order": {"agree": 9, "disagree": 1}}, "DD-RSH-CAM against HSE06": {"on_each_member's_sign": {"agree": 5, "disagree": 0}, "on_each_pair's_order": {"agree": 9, "disagree": 0, "too_close_to_tell": 1}, "mean_difference": 0.358, "mean_absolute_difference_as_percent_of_the_mean_size": 13.0, "mean_absolute_difference_in_changes_between_members_as_percent_of_their_mean_size": 46.0}, "r²SCAN against HSE06": {"on_each_member's_sign": {"agree": 4, "disagree": 0}, "on_each_pair's_order": {"agree": 5, "disagree": 0, "too_close_to_tell": 1}, "mean_difference": 0.132, "mean_absolute_difference_as_percent_of_the_mean_size": 5.2, "mean_absolute_difference_in_changes_between_members_as_percent_of_their_mean_size": 85.9}}}, {"quantity": "formation energy from the elements at 0 K, with the Fermi level in mid-gap, in eV", "methods_and_checks": ["The guest comes from its element at 0 K, and any atom that it replaces returns to its own, so no compound limits their chemical potentials. The Fermi level is in the middle of HSE06's gap, and each method has its own lowest charge there. The elements have r²SCAN's structures and magnetic orders in each method, but for weak moments and moves worth under 0.05 eV, and any change that r²SCAN found in a larger supercell is added in each. Unless it's noted otherwise, the r²SCAN and rev-vdW-DF2 values are VASP's, shifted by our DFT code's difference from it on single points in r²SCAN. The HSE06 value comes from the same code and supercells as its levels, with no dispersion forces. The rev-vdW-DF2 value comes from single points in VASP on r²SCAN's structures and spins, at each charge within 0.5 eV of the lowest in r²SCAN. HSE06's and rev-vdW-DF2's formation energies haven't been checked against measurements."], "members": [{"member": "PbTiO3 (P4mm)", "note": "HSE06's value rests on elemental Ti, and a hybrid is poorly suited to a metal with partly filled d bands.", "r²SCAN": 5.0, "HSE06": 5.12, "rev-vdW-DF2": 4.48}, {"member": "TiO2 (P4_2/mnm)", "note": "HSE06's value rests on elemental Ti, and a hybrid is poorly suited to a metal with partly filled d bands.", "r²SCAN": 5.91, "HSE06": 6.2, "rev-vdW-DF2": 5.22}, {"member": "BaTiO3 (P4mm)", "note": "HSE06's value rests on elemental Ti, and a hybrid is poorly suited to a metal with partly filled d bands. The host is probably unstable at 0 K. It was also given starting structures that our other runs suggested, which other members may have lacked.", "r²SCAN": 6.42, "HSE06": 6.2, "rev-vdW-DF2": 5.93}, {"member": "SrTiO3 (Pm-3m)", "note": "HSE06's value rests on elemental Ti, and a hybrid is poorly suited to a metal with partly filled d bands. The host is probably unstable at 0 K.", "r²SCAN": 7.0, "HSE06": 6.97, "rev-vdW-DF2": 6.36}, {"member": "TiO2 (I4_1/amd)", "r²SCAN": 7.7, "rev-vdW-DF2": 6.98}, {"member": "BaTiO3 (R3m)", "note": "HSE06's value rests on elemental Ti, and a hybrid is poorly suited to a metal with partly filled d bands. The shift of VASP's values is 0.21 eV upwards. In HSE06 and DD-RSH-CAM a state came from a start with a further trapped hole, which r²SCAN wasn't given.", "r²SCAN": 6.35, "HSE06": 6.24, "rev-vdW-DF2": 5.86}], "agreement": {"margin": 0.1, "all methods": {"on_each_member's_sign": {"agree": 6, "disagree": 0}, "on_each_pair's_order": {"agree": 12, "disagree": 0, "too_close_to_tell": 3}}, "rev-vdW-DF2 against r²SCAN": {"on_each_member's_sign": {"agree": 6, "disagree": 0}, "on_each_pair's_order": {"agree": 14, "disagree": 0, "too_close_to_tell": 1}, "mean_difference": -0.592, "mean_absolute_difference_as_percent_of_the_mean_size": 9.2, "mean_absolute_difference_in_changes_between_members_as_percent_of_their_mean_size": 11.1}, "HSE06 against r²SCAN": {"on_each_member's_sign": {"agree": 5, "disagree": 0}, "on_each_pair's_order": {"agree": 7, "disagree": 0, "too_close_to_tell": 3}, "mean_difference": 0.01, "mean_absolute_difference_as_percent_of_the_mean_size": 2.5, "mean_absolute_difference_in_changes_between_members_as_percent_of_their_mean_size": 27.7}}}]}